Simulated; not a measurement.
{"formula": "Y2In", "space_group": "Pnma", "property": "relaxed structure and formation energy", "method": {"name": "r²SCAN", "program": "dft", "known_error": "On alloys and other crystals with few anions or none in our tests, it missed measured formation enthalpies by 0.05 eV per atom and volumes by 1.5% on average. Its competing phases and elements may have used any of our builds. Put on one zero, their energies agreed within 0.13 meV per atom in nine of ten, but about one magnetic run in fifty ended in another state."}, "notes": ["A learned potential took the relaxation's first steps, and DFT finished it. No distortion of lower symmetry was looked for, except any that an order of spins or orbitals brings, so the crystal may be unstable against one.", "The hull is built from a list of measured and predicted phases of these elements, in the same method. Most of those were relaxed by a learned potential and then loosely by DFT, which in a few left the potential's cell as it was.", "In our tests the cohesive energies of 22 transition metals missed by 0.4 eV per atom on average, and a compound carries its elements' errors in proportion.", "The states at the Fermi level are averaged over about 0.1 eV.", "A label such as Y1 counts that element's sites, in the structure's order.", "The formation energy is relative to hcp Y (ferromagnetic in r²SCAN, unlike the real metal; the moments lower that metal by about 40 meV per Y atom) and tetragonal In."], "caution": "Some of these results are doubtful; see the notes after them.", "values": {"formation_energy_eV_per_atom": -0.486, "energy_above_hull_meV_per_atom": 9, "cohesive_energy_eV_per_atom": 4.03, "band_gap_eV": 0.0, "states_at_fermi_level_per_eV_per_atom": 0.73, "unenhanced_sommerfeld_coefficient_mJ_per_K2_per_mol_of_atoms": 1.72, "density_g_per_cm3": 5.61, "volume_Å3_per_atom": 28.87, "magnetic_order": "ferromagnetic", "kind_of_order_is_decided_in_this_method": true, "net_moment_μB_per_formula_unit": 0.87, "dimensions_of_bonding": 3, "is_polar": false, "nearest_neighbours_Å": {"Y–In": 3.19}, "neighbours": {"Y1": "5 In (2 at 3.21, 1 at 3.35 and 2 at 3.56 Å) and 8 Y at 3.50 to 3.73 Å", "Y2": "5 In (4 at 3.19 to 3.22 and 1 at 3.70 Å) and 8 Y at 3.50 to 3.73 Å", "In": "10 Y at 3.19 to 3.70 Å"}, "lowest_mixture_of_other_formulas": [{"formula": "Y3In2", "space_group": "I4/mcm", "share_of_atoms": 0.833, "formation_energy_eV_per_atom": -0.592, "structure_is_by_analogy": true}, {"formula": "Y", "share_of_atoms": 0.167}], "energy_above_that_mixture_meV_per_atom": 7}, "measured": ["Measured on Y2In (P63/mmc): volume 28.26 Å³/atom (diffraction)."], "structure": {"cell": {"a": 6.835, "b": 5.114, "c": 9.91}, "sites": [["Y", "4c", 0.0424, 0.25, 0.2043], ["Y", "4c", 0.1723, 0.25, 0.5659], ["In", "4c", 0.2095, 0.25, 0.8863]], "relaxed_in": "r²SCAN", "before_relaxation": {"source": "a calculated one from the Open Quantum Materials Database", "space_group": "Pnma", "cell": {"a": 6.73, "b": 5.204, "c": 9.77}, "sites": [["Y", "4c", 0.0323, 0.25, 0.2125], ["Y", "4c", 0.1868, 0.25, 0.5699], ["In", "4c", 0.2117, 0.25, 0.8936]]}}, "notes_on_the_results": {"notes": ["The crystal lies 9 meV per atom above another structure of this formula, a measured one (COD 1539401) in space group P6_3/mmc. That structure has a formation energy of −0.495 eV per atom and 28.4 Å³ per atom, and is listed with 6 atoms in its primitive cell. On its own mesh of k-points, that structure's gap is zero in r²SCAN.", "The relaxed crystal is itself among the listed phases, one built by analogy with a form of Y₂Al.", "DFT often gives a metal weak moments that the real one lacks, so this one's may not be real."]}, "run_times": {"relaxation_and_ground_state": ["The learned potential PET-MAD, first guess at the structure, which DFT may not use (12 atoms): 16 s on 4 vCPUs (AMD EPYC).", "r²SCAN single point, 9 runs (12 atoms): from 13 s (96 k-points, light settings) to 2.1 min (96 k-points, spin-polarised, light settings) on 4 vCPUs (AMD EPYC), summing to 9.7 min.", "r²SCAN single point, 12 runs: from 11 s (12 atoms, 280 k-points) to 38 s (24 atoms, 48 k-points, spin-polarised, light settings) on 16 vCPUs (AMD EPYC), summing to 5.6 min.", "r²SCAN relaxation, 2 runs (12 atoms): 14 s (108 k-points, 6 steps) and 54 s (120 k-points, spin-polarised, 7 steps) on 16 vCPUs (AMD EPYC).", "r²SCAN single point with band energies (12 atoms, 280 k-points, bands at 137 k-points, spin-polarised): 49 s on 16 vCPUs (AMD EPYC).", "Together these used 2.7 vCPU-hours."]}}